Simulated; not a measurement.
{"formula": "Cu7GaAl4", "space_group": "P-1", "property": "electric field gradients and quadrupole couplings", "method": {"name": "r²SCAN", "program": "dft", "known_error": "In our tests on 74 crystals, 83 quadrupole couplings of various elements lay typically 10% from the measured ones, and within 25% four times in five, though small ones can be far off."}, "notes": ["The gradients are for atoms at rest. Vzz is the tensor's principal value of largest size. A coupling is the size of eQVzz/h, for the isotope's tabulated quadrupole moment Q (Stone, IAEA, INDC(NDS)-0833, 2021). A site's number counts its element's sites in the structure's order."], "caution": "Some of these results are doubtful; see the notes after them.", "structure": {"cell": {"a": 4.627, "b": 5.2, "c": 6.509, "alpha": 91.26, "beta": 103, "gamma": 90.39}, "sites": [["Cu", "1a", 0, 0, 0], ["Cu", "2i", 0.2132, 0.504, 0.6654], ["Cu", "2i", 0.2762, 0.768, 0.3371], ["Cu", "2i", 0.4957, 0.7488, 1.0004], ["Ga", "1c", 0, 0.5, 0], ["Al", "2i", 0.2229, 0.0082, 0.6808], ["Al", "2i", 0.2971, 0.2741, 0.3371]], "relaxed_in": "r²SCAN", "starting_structure": "a calculated one from the Alexandria database"}, "values": {"sites": {"Cu1": {"Vzz_1e21_V_per_m2": -2.26, "asymmetry": 1.0, "isotope": "63Cu", "quadrupole_coupling_size_MHz": 12.0, "highest_NQR_line_MHz": 6.93}, "Cu2": {"Vzz_1e21_V_per_m2": -1.77, "asymmetry": 0.69, "Vzz_axis": "towards a neighbouring Cu", "isotope": "63Cu", "quadrupole_coupling_size_MHz": 9.4, "highest_NQR_line_MHz": 5.06}, "Cu3": {"Vzz_1e21_V_per_m2": 1.4, "asymmetry": 0.83, "Vzz_axis": "at 46° to its shortest bond (to Al)", "isotope": "63Cu", "quadrupole_coupling_size_MHz": 7.46, "highest_NQR_line_MHz": 4.13}, "Cu4": {"Vzz_1e21_V_per_m2": -1.35, "asymmetry": 0.58, "Vzz_axis": "at 49° to its shortest bond (to Al)", "isotope": "63Cu", "quadrupole_coupling_size_MHz": 7.17, "highest_NQR_line_MHz": 3.78}, "Ga": {"Vzz_1e21_V_per_m2": -1.05, "asymmetry": 0.36, "isotope": "69Ga", "quadrupole_coupling_size_MHz": 4.36, "highest_NQR_line_MHz": 2.23}, "Al1": {"Vzz_1e21_V_per_m2": -0.41, "asymmetry": 0.97, "isotope": "27Al", "quadrupole_coupling_size_MHz": 1.45, "highest_NQR_line_MHz": 0.386}, "Al2": {"Vzz_1e21_V_per_m2": -0.53, "asymmetry": 0.54, "isotope": "27Al", "quadrupole_coupling_size_MHz": 1.86, "highest_NQR_line_MHz": 0.532}}}, "ground_state": {"method": "r²SCAN", "program": "dft", "energy_above_hull_meV_per_atom": 38, "magnetic_order": "none"}, "notes_on_the_results": {"notes": ["At Cu2, a coarser mesh of k-points changes the gradient by 9%.", "At Cu3, a coarser mesh of k-points changes the gradient by 14%.", "At Cu4, a coarser mesh of k-points changes the gradient by 7%.", "By Löwdin's projections, Cu1's d orbitals hold 9.73 electrons, and dxy + dx²−y² − (dxz + dyz)/2 − dz² is −0.04, with z along the axis of Vzz; Cu2's d orbitals hold 9.73 electrons, and dxy + dx²−y² − (dxz + dyz)/2 − dz² is −0.02, with z along the axis of Vzz; Cu3's d orbitals hold 9.72 electrons, and dxy + dx²−y² − (dxz + dyz)/2 − dz² is +0.01, with z along the axis of Vzz. These counts move charge from anions to cations, so they compare only between sites with like neighbours, and to about 0.03 electron. A positive imbalance makes Vzz more positive, but uneven p orbitals, which aren't counted, often outweigh it.", "At Ga, Al1 and Al2, a coarser mesh of k-points may change the gradient by up to a quarter, or by 0.04 × 10²¹ V/m² where it is small.", "Where the asymmetry is near 1, Vzz's sign and axis say little."]}, "run_times": {"this_property": ["r²SCAN single point with electric field gradients, 2 runs (12 atoms): 25 s (576 k-points) and 43 s (1,232 k-points) on 16 vCPUs (AMD EPYC).", "r²SCAN single point (12 atoms, 576 k-points): 32 s on 16 vCPUs (AMD EPYC).", "Together these used 27 vCPU-minutes."]}}